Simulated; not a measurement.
{"material": "amorphous C₄₅N₂₃Si₁₇H₁₅ at 3.127 g/cm³", "nominal_atomic_percent": {"C": 45.0, "H": 15.0, "N": 23.0, "Si": 17.0}, "how_its_cells_were_made": "Learned potentials (NEPs) cooled 6 melts of about 112 atoms (starting temperature 4000 K) at 8.8 to 35 K/ps, at the stated density. Of several coolings of each, the amorphous one of lowest energy was annealed by the learned potential PET-MAD. The amorphous ones were 6 from NEP89. VASP, in r²SCAN+rVV10 without spin, then relaxed each glass's atoms at 0 K. Springs hindered gas molecules from forming while it was hot. The density is an input. So fast a quench leaves far more dangling bonds than a real film has, and the composition may really crystallise or unmix.", "caution": "Some of these results are doubtful; see the notes after them.", "cell": "Number 3 of 6. One cell's values scatter about the glass's.", "atoms_in_the_cell": {"C": 50, "H": 17, "N": 25, "Si": 19}, "structure": {"method": "A learned potential's quench, last relaxed in r²SCAN+rVV10 by our DFT code.", "cubic_cell_side_angstrom": 9.273, "positions_angstrom": {"C": [[2.07, 9.06, 5.73], [8.13, 1.55, 6.85], [7.87, 8.75, 5.5], [5.52, 9.12, 4.63], [2.9, 4.94, 5.47], [0.68, 2.8, 5.5], [0.91, 0.22, 6.57], [1.41, 6.97, 6.96], [7.07, 4.27, 7.78], [7.73, 7.43, 3.04], [7.12, 2.37, 6.32], [1.95, 0.16, 4.33], [1.54, 6.59, 4.5], [5.55, 3.15, 4.69], [3.07, 8.91, 3.78], [5.58, 6.83, 3.91], [8.21, 6.27, 4.95], [3.5, 0.11, 6.03], [6.23, 3.33, 7.01], [9.1, 7.7, 3.18], [4.15, 8.62, 4.9], [0.15, 7.07, 4.46], [2.27, 6.81, 3.03], [8.81, 0.63, 5.87], [8.29, 4.97, 5.67], [1.51, 5.04, 4.73], [7.2, 6.35, 3.87], [8.59, 6.13, 7.84], [9.18, 1.66, 4.67], [6.35, 8.76, 5.87], [7.82, 2.01, 4.1], [4.64, 7.12, 5.24], [5.73, 8.3, 3.4], [9.24, 7.14, 6.95], [5.7, 7.43, 6.35], [0.45, 4.36, 5.64], [4.24, 2.34, 4.65], [9.17, 9.19, 3.02], [7.86, 0.31, 2.6], [2.19, 7.23, 5.73], [7.83, 5.14, 7.11], [7.31, 1.55, 2.88], [0.71, 0.68, 3.81], [0.76, 8.29, 7.47], [3.46, 6.38, 5.91], [6.99, 8.47, 2.71], [6.87, 2.46, 4.98], [8.61, 7.48, 5.66], [3.99, 1.56, 5.92], [5.51, 4.04, 5.9]], "H": [[5.67, 2.66, 2.77], [4.54, 4.24, 6.23], [4.91, 1.58, 6.49], [5.57, 3.8, 3.81], [4.89, 8.52, 2.78], [3.8, 9.03, 7.01], [7.65, 4.3, 5.13], [6.44, 6.63, 6.36], [0.78, 4.57, 6.65], [7.82, 8.89, 4.46], [1.7, 2.71, 5.13], [3.29, 2.15, 6.49], [6.15, 0.23, 6.63], [5.57, 0.89, 4.38], [3.6, 4.49, 4.8], [5.94, 5.0, 5.66], [5.52, 2.84, 7.66]], "N": [[6.82, 1.89, 9.2], [2.91, 8.2, 2.6], [3.35, 2.56, 3.78], [4.11, 4.68, 8.21], [4.26, 2.27, 0.36], [5.94, 4.1, 1.04], [5.03, 5.98, 2.89], [5.06, 7.44, 7.67], [2.58, 0.16, 9.27], [7.45, 5.12, 3.08], [0.07, 1.03, 9.22], [2.25, 2.7, 7.89], [0.07, 3.48, 8.64], [3.29, 4.44, 1.59], [7.33, 8.54, 8.58], [1.8, 2.32, 1.46], [3.64, 6.86, 0.5], [6.04, 1.78, 2.48], [6.7, 6.62, 0.68], [1.23, 4.34, 3.43], [5.09, 9.05, 0.76], [1.91, 5.89, 7.9], [8.34, 3.15, 1.67], [0.34, 5.36, 1.24], [0.31, 7.72, 0.66]], "Si": [[5.56, 1.38, 0.89], [7.82, 0.83, 8.45], [2.47, 3.38, 2.63], [7.32, 3.51, 0.18], [8.12, 7.18, 9.21], [3.56, 6.01, 2.07], [0.3, 2.48, 0.77], [6.3, 5.48, 1.86], [4.4, 3.95, 0.41], [2.76, 4.24, 7.27], [0.82, 6.82, 1.94], [1.0, 8.93, 9.07], [3.53, 8.46, 1.0], [2.72, 1.85, 0.05], [0.53, 5.14, 8.82], [3.77, 6.36, 7.99], [5.86, 7.87, 9.1], [0.66, 2.15, 7.26], [8.96, 4.45, 2.55]]}}, "density": {"method": "It's an input.", "g_per_cm3": 3.13}, "pressure": {"method": "The static pressure at that density, in r²SCAN+rVV10 by our DFT code.", "known_error": "It was within 1.5 GPa of VASP's in 19 films. It depends on the quench, and isn't a prediction of a deposited film's stress.", "caution": "Some of these results are doubtful; see the notes after them.", "gpa": 20.6, "notes_on_the_results": {"caution": ["At this density the quenched network is strongly compressed, so the values below aren't those of a film that is free of stress."]}}, "thermal_conductivity": {"method": "Calculated by the harmonic theory of Allen and Feldman, in r²SCAN+rVV10 without spin, by our plane-wave PAW DFT code. That relaxed the cell's atoms again at its volume, to 0.003 eV/Å, and found its force constants by perturbation theory, at 500 eV and the k-point (¼, ¼, ¼). They were interpolated to 4×4×4 wavevectors, with the long-ranged forces of the Born charges. A mode's diffusivity sums its couplings to the others by the heat flux, and we gave that sum's delta function a Gaussian's standard deviation of 2.5 meV, which is four spacings of the lower half of the modes. The modes have Bose–Einstein statistics, and the structure is frozen at every temperature. Anharmonicity, the long free paths of sound waves, any electrons' heat and a film's interfaces are left out.", "known_error": "It failed its check, and can read far too low. For 17 films of silicon nitride, silicon and carbon at room temperature, it gave a median 0.7 of the measured value, and 0.4 to 1.0 for eight in ten. It told them apart no better than one constant does. Hydrogenated silicon came out at a third of the measured value, and a bulk diamond-like carbon at under a tenth. Three carbon films read 0.8 to 1.5 at room temperature, and 0.4 to 0.9 at 100 K.", "cautions": ["Some of these results are doubtful; see the notes after them."], "at_300_k_w_per_m_k": 1.45, "along_x_y_and_z_at_300_k_w_per_m_k": [1.63, 1.46, 1.27], "by_temperature_w_per_m_k": {"100 K": 0.442, "150 K": 0.77, "200 K": 1.05, "250 K": 1.28, "300 K": 1.45, "400 K": 1.71, "500 K": 1.87, "600 K": 1.97}, "notes_on_the_results": {"cautions": ["In this cell, halving or doubling the Gaussian changes the value at 100 K by 22%."]}}, "dielectric_response": {"method": "Perturbation theory in r²SCAN+rVV10 by our DFT code, on a shifted 2×2×2 mesh, with the ions' part from the harmonic modes at Γ. One soft mode can dominate that part in a cell.", "known_error": "These weren't checked against measurements, and defect levels in a quenched cell's gap can inflate them. In 16 cells the electronic constant was a median 7% above that of a method in VASP, and the static one 11%.", "electronic_dielectric_constant": 6.03, "static_dielectric_constant": 9.62, "mean_born_charges_e": {"C": -0.07, "H": 0.1, "N": -2.62, "Si": 3.55}}, "notes_on_the_results": {"caution": ["Some or all of this glass's cells have partly unmixed, into domains about as wide as a cell. So the values can depend on the cell's size, and needn't be a uniform glass's."]}, "run_times": ["r²SCAN+rVV10 relaxation, perturbation theory with a field and Allen–Feldman sums in our DFT code (111 atoms): 514 s on 16 vCPUs (AMD EPYC)."]}